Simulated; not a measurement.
{"formula": "NaNbO3", "space_group": "Pbcm", "property": "electric field gradients and quadrupole couplings", "method": {"name": "r²SCAN", "program": "dft", "known_error": "In our tests on 74 crystals, 83 quadrupole couplings of various elements lay typically 10% from the measured ones, and within 25% four times in five, though small ones can be far off."}, "notes": ["The gradients are for atoms at rest. Vzz is the tensor's principal value of largest size. A coupling is the size of eQVzz/h, for the isotope's tabulated quadrupole moment Q (Stone, IAEA, INDC(NDS)-0833, 2021). A site's number counts its element's sites in the structure's order.", "The remaining notes are on the crystal's structure and ground state.", "The gap in r²SCAN is typically 20 to 30% too narrow, by our tests."], "caution": "Some of these results are doubtful; see the notes after them.", "structure": {"cell": {"a": 5.503, "b": 5.579, "c": 15.452}, "sites": [["Na", "4c", 0.2582, 0.25, 0], ["Na", "4d", 0.2598, 0.2034, 0.25], ["Nb", "8e", 0.2438, 0.724, 0.1252], ["O", "4c", 0.6827, 0.25, 0], ["O", "4d", 0.1812, 0.7752, 0.25], ["O", "8e", 0.0411, 0.0449, 0.1079], ["O", "8e", 0.4579, 0.0337, 0.6428]], "relaxed_in": "r²SCAN", "starting_structure": "a measured one from the Crystallography Open Database"}, "values": {"sites": {"Na1": {"Vzz_1e21_V_per_m2": 1.17, "asymmetry": 0.02, "Vzz_axis": "at 90° to its shortest bond (to O)", "isotope": "23Na", "quadrupole_coupling_size_MHz": 2.94, "highest_NQR_line_MHz": 1.47}, "Na2": {"Vzz_1e21_V_per_m2": -0.48, "asymmetry": 0.6, "Vzz_axis": "at 26° to its shortest bond (to O)", "isotope": "23Na", "quadrupole_coupling_size_MHz": 1.22, "highest_NQR_line_MHz": 0.645}, "Nb": {"Vzz_1e21_V_per_m2": 2.87, "asymmetry": 0.85, "isotope": "93Nb", "quadrupole_coupling_size_MHz": 22.2, "highest_NQR_line_MHz": 3.48}, "O1": {"Vzz_1e21_V_per_m2": 2.31, "asymmetry": 0.19, "isotope": "17O", "quadrupole_coupling_size_MHz": 1.43, "highest_NQR_line_MHz": 0.427}, "O2": {"Vzz_1e21_V_per_m2": 1.97, "asymmetry": 0.49, "isotope": "17O", "quadrupole_coupling_size_MHz": 1.22, "highest_NQR_line_MHz": 0.351}, "O3": {"Vzz_1e21_V_per_m2": 1.45, "asymmetry": 0.91, "isotope": "17O", "quadrupole_coupling_size_MHz": 0.898, "highest_NQR_line_MHz": 0.241}, "O4": {"Vzz_1e21_V_per_m2": 0.96, "asymmetry": 0.31, "isotope": "17O", "quadrupole_coupling_size_MHz": 0.596, "highest_NQR_line_MHz": 0.176}}}, "measured": ["Measured on NaNbO3 (Pmc21): field gradient asymmetry 0.7 (for Nb, give or take 0.1, by nuclear magnetic resonance).", "Measured on NaNbO3 (Pmc21): quadrupole coupling 20.3 MHz (for Nb, for ⁹³Nb, by nuclear magnetic resonance)."], "ground_state": {"method": "r²SCAN", "program": "dft", "energy_above_hull_meV_per_atom": 0, "magnetic_order": "none"}, "notes_on_the_results": {"notes": ["Where the asymmetry is near 1, Vzz's sign and axis say little."]}, "run_times": {"this_property": ["r²SCAN single point with electric field gradients (40 atoms, 100 k-points): 20 s on 16 vCPUs (Intel Xeon)."]}}